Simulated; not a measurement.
{"formula": "CaB8O11(OH)4", "space_group": "P2_1", "property": "refractive index and optical absorption", "method": {"name": "r²SCAN by independent particles, moved to HSE06's gap, without excitons, local fields, phonons or spin–orbit coupling", "program": "dft", "known_error": "In our tests on 54 crystals with direct gaps over 1.2 eV, it missed the refractive index measured below the gap by 3% on average, while Abbe numbers were about a quarter too high, and absorption near the edge was often only half the measured."}, "notes": ["The onsets share the error of HSE06's gap. In our tests on 19 crystals other than halides to which it gave over 6 eV, HSE06 missed the measured gap, mostly an edge of absorption, by 0.65 eV on average, and was usually too narrow.", "The remaining notes are on the crystal's structure and ground state.", "The gap in r²SCAN is typically 20 to 30% too narrow, by our tests."], "structure": {"cell": {"a": 7.446, "b": 8.321, "c": 9.778, "beta": 108.06}, "sites": [["Ca", "2a", 0.0987, 0.0011, 0.2777], ["H", "2a", 0.3272, 0.5241, 0.906], ["H", "2a", 0.373, 0.5293, 0.1782], ["H", "2a", 0.3645, 0.05, 0.5692], ["H", "2a", 0.3643, 0.0136, 0.1026], ["B", "2a", 0.013, 0.3329, 0.4869], ["B", "2a", 0.0375, 0.3428, 0.0193], ["B", "2a", 0.0816, 0.0925, 0.9029], ["B", "2a", 0.0872, 0.0922, 0.6428], ["B", "2a", 0.1267, 0.3785, 0.2822], ["B", "2a", 0.3848, 0.0825, 0.8492], ["B", "2a", 0.4053, 0.4802, 0.7308], ["B", "2a", 0.4159, 0.4716, 0.48], ["O", "2a", -0.0003, 0.2479, 0.6024], ["O", "2a", 0.0162, 0.2567, 0.8971], ["O", "2a", 0.0103, 0.0193, 0.7549], ["O", "2a", 0.0195, 0.9992, 0.0044], ["O", "2a", 0.0531, 0.9866, 0.5204], ["O", "2a", 0.0752, 0.2705, 0.3804], ["O", "2a", 0.1096, 0.2828, 0.1547], ["O", "2a", 0.2746, 0.5097, 0.8017], ["O", "2a", 0.2892, 0.0858, 0.9473], ["O", "2a", 0.2938, 0.106, 0.7069], ["O", "2a", 0.3175, 0.443, 0.3399], ["O", "2a", 0.3328, 0.4523, 0.5862], ["O", "2a", 0.4008, 0.0239, 0.4827], ["O", "2a", 0.4039, 0.9769, 0.2048], ["O", "2a", 0.4248, 0.5527, 0.1001]], "relaxed_in": "r²SCAN", "starting_structure": "a measured one from the Crystallography Open Database"}, "values": {"refractive_index_at_long_wavelengths": 1.52, "electronic_permittivity": 2.3, "refractive_index_at_589_nm": 1.53, "refractive_index_at_589_nm_by_polarisation": {"along b": 1.49, "perpendicular to the bc plane": 1.51, "along c": 1.57}, "birefringence_at_long_wavelengths": 0.077, "birefringence_at_589_nm": 0.079, "abbe_number": 87, "onset_of_direct_absorption_at_1_per_μm_eV": 8.31, "onset_above_band_gap_eV": 1.05, "onset_of_direct_absorption_at_10_per_μm_eV": 9.07, "direct_absorption_at_589_nm_per_μm": 0, "efficiency_of_an_ideal_solar_cell_0.5_μm_thick_by_direct_absorption_percent": 0.0}, "ground_state": {"method": "r²SCAN", "program": "dft", "energy_above_hull_meV_per_atom": 0, "magnetic_order": "none"}, "notes_on_the_results": {"notes": ["Every transition is moved up by 1.16 eV, which makes the least direct gap 7.26 eV, as in HSE06. That is also its band gap.", "The transition across r²SCAN's least direct gap, at Γ, is forbidden or nearly so: its Kane energy 2|p|²/m is under 0.01 eV. The first transition at that point whose mean Kane energy is 1 eV or more lies 2.15 eV higher.", "Direct absorption that is under 1 per μm, but can still matter in a thick piece, begins at the least direct gap of 7.26 eV.", "Some polarisation reaches 1 per μm at 8.26 eV, and at 8.41 eV all of them do, a spread of 0.16 eV. The first polarisation lies at 11° from a and the last at 46° from c, 73° apart.", "Up to 14 eV, the mean ε₂, smoothed, has a peak of 2.6 at 10.6 eV."]}, "run_times": {"this_property": ["HSE06 single point with band energies (56 atoms, 12 k-points, bands at 7 k-points): 79 s on 16 vCPUs (AMD EPYC).", "r²SCAN single point with independent-particle optics, 2 runs (56 atoms, 30 k-points): 31 s (1 k-point for the optics, 109 empty bands) and 10 min (156 empty bands) on 16 vCPUs (AMD EPYC).", "Together these used 3.2 vCPU-hours."]}}